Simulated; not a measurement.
{"formula": "ZrMnAu6", "space_group": "C2/m", "property": "Bader charges", "method": {"name": "r²SCAN, with Bader's analysis of the density", "program": "our DFT code", "known_error": "In our tests on over 100 crystals, our DFT code's and VASP's mean charges of an element differed by 0.01 e in the median, and by about 0.3 e at most, in perchlorates, where our DFT code's match a calculation with all the electrons."}, "notes": ["Sites are numbered by element in the order of the structure's list, and are given only where an element's atoms differ by 0.05 e or more.", "A Bader charge is not an oxidation state: in a salt it's usually smaller, and in an alloy it also counts how the atoms share the space.", "Our own script averages the atoms' charges, and gives any maximum of the density on a bond between two like atoms of a non-metal or metalloid to those atoms.", "Electrons between the atoms, as in an electride, count as an atom's unless the density has a maximum there.", "The values leave out spin–orbit coupling.", "The remaining notes are on the crystal's structure and ground state.", "r²SCAN can give a metal moments that are too large, or that the real one lacks, and can choose the wrong order."], "values": {"mean_charges_e": {"Zr": 1.88, "Mn": 1.07, "Au": -0.49}, "charges_of_unlike_sites_e": {"Au1": -0.57, "Au2": -0.46, "Au3": -0.45}, "mean_basin_volumes_Å3": {"Zr": 12.8, "Mn": 11.5, "Au": 19.5}}, "structure": {"cell": {"a": 9.07, "b": 4.198, "c": 8.406, "beta": 117.9}, "sites": [["Zr", "2a", 0, 0, 0], ["Mn", "2c", 0, 0, 0.5], ["Au", "4i", 0.2478, 0, 0.8708], ["Au", "4i", 0.252, 0, 0.3789], ["Au", "4i", 0.5, 0, 0.2502]], "relaxed_in": "r²SCAN", "starting_structure": "a calculated one from the Alexandria database"}, "ground_state": {"method": "r²SCAN", "program": "our DFT code", "energy_above_hull_meV_per_atom": 47, "magnetic_order": "ferromagnetic"}, "run_times": {"this_property": ["Our DFT code, r²SCAN single point with Bader charges (8 atoms, 768 k-points, spin-polarised): 59 s on 16 vCPUs (AMD EPYC)."]}}